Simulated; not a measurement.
{"formula": "Li2P2Se6", "space_group": "C2/m", "property": "electric field gradients and quadrupole couplings", "method": {"name": "r²SCAN", "program": "dft", "known_error": "In our tests on 74 crystals, 83 quadrupole couplings of various elements lay typically 10% from the measured ones, and within 25% four times in five, though small ones can be far off."}, "notes": ["The gradients are for atoms at rest. Vzz is the tensor's principal value of largest size. A coupling is the size of eQVzz/h, for the isotope's tabulated quadrupole moment Q (Stone, IAEA, INDC(NDS)-0833, 2021). A site's number counts its element's sites in the structure's order.", "The remaining notes are on the crystal's structure and ground state.", "The gap in r²SCAN is typically 20 to 30% too narrow, by our tests."], "values": {"sites": {"Li": {"Vzz_1e21_V_per_m2": 0.147, "asymmetry": 0.2, "Vzz_axis": "along c", "isotope": "7Li", "quadrupole_coupling_size_MHz": 0.142, "highest_NQR_line_MHz": 0.072}, "P": {"Vzz_1e21_V_per_m2": -3.27, "asymmetry": 0.64}, "Se1": {"Vzz_1e21_V_per_m2": -49.8, "asymmetry": 0.49}, "Se2": {"Vzz_1e21_V_per_m2": 49.2, "asymmetry": 0.01}, "Se3": {"Vzz_1e21_V_per_m2": 49.2, "asymmetry": 0.05}}}, "structure": {"cell": {"a": 11.567, "b": 7.408, "c": 6.788, "beta": 123.65}, "sites": [["Li", "4g", 0, 0.2372, 0], ["P", "4i", 0.1555, 0, 0.5782], ["Se", "4h", 0, 0.2283, 0.5], ["Se", "4i", 0.2058, 0, 0.3129], ["Se", "4i", 0.3229, 0, 0.9442]], "relaxed_in": "r²SCAN", "starting_structure": "a calculated one, made by putting other elements into a structure from the Materials Project or the Crystallography Open Database and relaxing it with the learned potential PET-OMat"}, "ground_state": {"method": "r²SCAN", "program": "dft", "energy_above_hull_meV_per_atom": 31, "magnetic_order": "none"}, "run_times": {"this_property": ["r²SCAN single point with electric field gradients (10 atoms, 180 k-points): 20 s on 4 vCPUs (Intel Xeon)."]}}